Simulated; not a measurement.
{"formula": "ScTiO3", "space_group": "R-3", "property": "phonon spectrum", "method": {"name": "harmonic phonons by finite displacements in r²SCAN+U", "program": "Our DFT code for the forces and phonopy 4.13 for the interpolation, with our own scripts for the force constants and sums", "known_error": "In our tests of r²SCAN, 11 of 136 crystals with a measured structure had an imaginary mode, and in 7 crystals whose lowest mode was at 20i to 73i cm⁻¹, VASP's lay within 9 cm⁻¹ of it."}, "notes": ["The force constants are from frozen waves at 4 distinct wavevectors, on a superlattice that is at least 10 Å across.", "The LO–TO splitting is from Born charges and ε∞ found by perturbation theory in our DFT code with PBEsol+U, on the crystal as relaxed in PBEsol+U, with a U of 4 eV on Ti, so the longitudinal modes and the highest frequency are less sure than the rest.", "The optical frequencies at Γ are without the shift of the longitudinal modes.", "The zone's boundary is listed only where a wave doubles the cell.", "The dispersion's lines are in the reciprocal axes of the conventional cell, and run from Γ up to the wave that doubles the primitive cell. A point with * is interpolated, which is least sure for the lowest branches, and can make a real mode imaginary. At ζ = 0 the longitudinal modes have their shift for that direction.", "A negative frequency is an imaginary one.", "Wavevectors q are in the reciprocal axes of the conventional cell.", "The remaining notes are on the crystal's structure and ground state.", "r²SCAN+U can choose the wrong magnetic order, or give one to a crystal that really has none.", "A U can give moments to a compound with one d electron that really has none, as it does the metal SrVO₃, and VO₂, whose ions really pair."], "caution": "Some of these results are doubtful; see the notes after them.", "structure": {"cell": {"a": 5.281, "c": 13.923}, "sites": [["Sc", "6c", 0, 0, 0.1443], ["Ti", "6c", 0, 0, 0.3501], ["O", "18f", 0.005, 0.3061, 0.2522]], "relaxed_in": "r²SCAN+U (U = 1.4 eV on Ti)", "starting_structure": "a calculated one from the Alexandria database"}, "values": {"has_imaginary_modes": true, "most_imaginary_frequency_cm-1": -469, "most_imaginary_at": "q = (0, 1/2, 1)", "highest_frequency_cm-1": 704, "optical_frequencies_at_gamma_cm-1": [-277, -277, 200, 233, 233, 254, 269, 269, 298, 298, 304, 330, 330, 374, 387, 387, 389, 389, 390, 447, 453, 453, 463, 531, 531, 578, 637], "highest_longitudinal_frequency_at_gamma_cm-1": 704, "frequencies_at_zone_boundary_cm-1": {"q = (0, 1/2, 1)": [-469, -161, 145, 158, 175, 184, 211, 221, 225, 250, 253, 286, 297, 300, 315, 345, 352, 378, 386, 408, 417, 435, 462, 463, 476, 497, 555, 590, 623, 649], "q = (1/2, 0, 1/2)": [-355, -152, 133, 151, 158, 167, 178, 222, 264, 284, 286, 295, 314, 319, 322, 338, 348, 352, 358, 368, 416, 417, 451, 452, 480, 482, 586, 592, 638, 650], "q = (0, 0, 3/2)": [-249, -249, 99, 99, 173, 173, 181, 207, 263, 269, 269, 284, 314, 314, 332, 332, 364, 369, 381, 381, 414, 414, 449, 449, 517, 517, 537, 537, 644, 673]}, "dispersion_cm-1": {"(ζ, 0, 0)": {"ζ = 0": [-277, 0, 0, 0, 140, 200, 233, 233, 254, 269, 289, 298, 298, 304, 330, 330, 375, 387, 389, 389, 390, 439, 447, 453, 463, 531, 531, 578, 637, 704], "ζ = 3/4*": [-280, -194, 121, 140, 150, 164, 187, 207, 236, 262, 269, 291, 308, 313, 321, 324, 344, 353, 375, 389, 398, 424, 445, 456, 496, 499, 562, 578, 641, 666], "ζ = 3/2": [-469, -161, 145, 158, 175, 184, 211, 221, 225, 250, 253, 286, 297, 300, 315, 345, 352, 378, 386, 408, 417, 435, 462, 463, 476, 497, 555, 590, 623, 649]}, "(ζ, ζ, 0)": {"ζ = 0": [-277, 0, 0, 0, 140, 200, 233, 233, 254, 269, 289, 298, 298, 304, 330, 330, 375, 387, 389, 389, 390, 439, 447, 453, 463, 531, 531, 578, 637, 704], "ζ = 1/3*": [-381, -137, -96, 143, 165, 177, 188, 207, 215, 235, 259, 290, 297, 304, 326, 344, 352, 363, 371, 405, 420, 427, 446, 468, 470, 486, 584, 586, 641, 652], "ζ = 1/2": [-469, -161, 145, 158, 175, 184, 211, 221, 225, 250, 253, 286, 297, 300, 315, 345, 352, 378, 386, 408, 417, 435, 462, 463, 476, 497, 555, 590, 623, 649]}, "(0, 0, ζ)": {"ζ = 0": [-277, -277, 0, 0, 0, 200, 233, 233, 254, 269, 269, 298, 298, 330, 330, 374, 375, 387, 387, 389, 389, 395, 453, 453, 463, 531, 531, 577, 637, 672], "ζ = 3/4*": [-259, -259, 69, 69, 142, 192, 192, 198, 238, 272, 272, 310, 310, 334, 334, 336, 363, 379, 379, 391, 400, 400, 450, 450, 498, 527, 527, 562, 642, 672], "ζ = 3/2": [-249, -249, 99, 99, 173, 173, 181, 207, 263, 269, 269, 284, 314, 314, 332, 332, 364, 369, 381, 381, 414, 414, 449, 449, 517, 517, 537, 537, 644, 673]}}, "density_of_states": {"bin_width_cm-1": 40, "percent_of_modes": [0, 1, 2, 4, 8, 7, 6, 13, 10, 9, 7, 7, 5, 2, 5, 3, 4, 0], "percent_imaginary": 6.8}, "mean_frequency_cm-1": null, "zero_point_energy_meV_per_atom": null, "vibrational_entropy_J_per_K_mol_atoms": null, "isochoric_heat_capacity_J_per_K_mol_atoms": null}, "ground_state": {"method": "r²SCAN+U", "program": "our DFT code", "energy_above_hull_meV_per_atom": 33, "magnetic_order": "antiferromagnetic"}, "notes_on_the_results": {"notes": ["There are imaginary modes at 4 of the 4 wavevectors that were calculated. The lowest calculated mode is 469i cm⁻¹ at q = (0, 1/2, 1). It has 87% of its kinetic energy on O, and moves the atoms mostly perpendicular to c. O moves furthest. So the crystal, as calculated, would distort at 0 K.", "The sums over the modes don't count as values, since they need every mode to be real. With every imaginary mode, which is 6.8% of all, taken as a real one of the same size, the sums over the zone give a mean frequency of 350 cm⁻¹, a zero-point energy of 65.1 meV per atom, and at 298 K an entropy of 17.5 and a heat capacity of 19.5 J/(K·mol of atoms).", "In a magnet with a gap, an imaginary mode of over half the spectrum's highest frequency may mean that the electrons' calculated state is itself unstable, or nearly so, to another order of charges or orbitals. Its size may then be far off, and it needn't show that the real crystal distorts.", "The forces are those of its calculated antiferromagnetic order at 0 K."]}, "run_times": {"this_property": ["Our DFT code, r²SCAN+U single point, 48 runs (spin-polarised): from 11 s (20 atoms, 108 k-points) to 1.8 min (40 atoms, 54 k-points) on 16 vCPUs (AMD EPYC), summing to 59 min.", "Our DFT code, PBEsol+U single point, 4 runs (20 atoms, spin-polarised): from 8 s (49 k-points) to 10 s (32 k-points, light settings) on 4 vCPUs (AMD EPYC), summing to 35 s.", "Our DFT code, PBEsol+U single point (20 atoms, 196 k-points, spin-polarised): 14 s on 16 vCPUs (AMD EPYC).", "Our DFT code, PBEsol+U search for the lowest filling of the orbitals, 2 runs (20 atoms, 16 k-points, spin-polarised, light settings): 3 to 41 s each on 4 vCPUs (AMD EPYC).", "Our DFT code, PBEsol+U relaxation (20 atoms, 49 k-points, spin-polarised, 6 steps): 8 s on 16 vCPUs (AMD EPYC).", "Our DFT code, PBEsol+U single point with band energies, 3 runs (20 atoms, 196 k-points, spin-polarised): from 12 s (bands at 15 k-points) to 15 s (bands at 48 k-points) on 16 vCPUs (AMD EPYC), summing to 41 s.", "Our DFT code, PBEsol+U DFPT permittivity and Born charges with their ground state (20 atoms, 64 k-points, 128-point k-mesh for the field's response in a reduced basis, spin-polarised): 3.7 min on 16 vCPUs (AMD EPYC).", "phonopy, phonon spectrum and thermal properties from given force constants (10 atoms): 7 s on 4 vCPUs (Intel Xeon).", "phonopy, phonon density of states from given force constants (10 atoms): 4 s on 4 vCPUs (Intel Xeon).", "phonopy, phonon dispersion from given force constants (10 atoms): 2 s on 4 vCPUs (Intel Xeon).", "Together these used 17 vCPU-hours."]}}